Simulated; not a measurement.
{"formula": "CaHg(CO3)2", "space_group": "R-3", "property": "refractive index and optical absorption", "method": {"name": "r²SCAN by independent particles, moved to HSE06's gap, without excitons, local fields, phonons or spin–orbit coupling", "program": "dft", "known_error": "In our tests on 54 crystals with direct gaps over 1.2 eV, it missed the refractive index measured below the gap by 3% on average, while Abbe numbers were about a quarter too high, and absorption near the edge was often only half the measured."}, "notes": ["Local fields, which are strong in a molecule or a molecular ion, would lower the index most along its bonds, and can halve the birefringence, though they hardly changed a carbonate's. If p, d or f levels of Hg form a band edge, spin–orbit coupling mixes them, which can brighten a weak or forbidden transition, though not one that parity forbids, and can shrink the spread between polarisations.", "The onsets share the error of HSE06's gap. In our tests on 150 semiconductors to which it gave 1 to 4 eV, HSE06 missed the measured gap by 0.3 eV on average, and was up to about 1 eV too narrow in ionic ones.", "Coordinates of k are in the reciprocal axes of the conventional cell.", "The remaining notes are on the crystal's structure and ground state.", "The gap in r²SCAN is typically 20 to 30% too narrow, by our tests."], "values": {"refractive_index_at_long_wavelengths": 1.77, "electronic_permittivity": 3.14, "refractive_index_at_589_nm": 1.8, "refractive_index_at_589_nm_by_polarisation": {"across c": 1.87, "along c": 1.65}, "birefringence_at_long_wavelengths": 0.206, "birefringence_at_589_nm": 0.223, "abbe_number": 35, "onset_of_direct_absorption_at_1_per_μm_eV": 4.65, "onset_above_band_gap_eV": 0.86, "onset_of_direct_absorption_at_10_per_μm_eV": 5.22, "direct_absorption_at_589_nm_per_μm": 0, "efficiency_of_an_ideal_solar_cell_0.5_μm_thick_by_direct_absorption_percent": 0.0}, "structure": {"cell": {"a": 5.039, "c": 16.746}, "sites": [["Ca", "3a", 0, 0, 0], ["Hg", "3b", 0, 0, 0.5], ["C", "6c", 0, 0, 0.2486], ["O", "18f", 0.0116, 0.2608, 0.7507]], "relaxed_in": "r²SCAN", "starting_structure": "a calculated one, made by putting other elements into a structure from the Materials Project or the Crystallography Open Database and relaxing it with the learned potential PET-OMat"}, "ground_state": {"method": "r²SCAN", "program": "dft", "energy_above_hull_meV_per_atom": 0, "magnetic_order": "none"}, "notes_on_the_results": {"notes": ["Every transition is moved up by 1.24 eV, which makes the least direct gap 4.62 eV, as in HSE06. The band gap in HSE06 is 3.78 eV, and without phonons nothing is absorbed between the two.", "The transition across r²SCAN's least direct gap, at a point near k = (0.04, 0.08, 0.05), is weak: its Kane energy 2|p|²/m is 0.05 eV, as a mean over polarisations (0.01 across c and 0.13 along c). The first transition at that point whose mean Kane energy is 1 eV or more lies 1.62 eV higher.", "Some polarisation reaches 1 per μm at 4.62 eV, and at 4.76 eV all of them do, a spread of 0.14 eV. By axis, it is first reached at 4.76 eV across c and 4.62 eV along c.", "Up to 12 eV, the mean ε₂, smoothed by 0.1 eV, has peaks of 3.2 at 5.5 eV, 2.0 at 7.6 eV, 4.0 at 9.3 eV and 2.6 at 11.1 eV."]}, "run_times": {"this_property": ["HSE06 single point with band energies (10 atoms, 81 k-points, bands at 4 k-points): 6 s on 16 vCPUs (AMD EPYC).", "r²SCAN single point with independent-particle optics (10 atoms, 196 k-points, 71 bands, k·p interpolation between the k-points): 16 s on 4 vCPUs (AMD EPYC).", "r²SCAN single point with independent-particle optics (10 atoms, 196 k-points, 1 k-point for the optics, 21 empty bands): 6 s on 4 vCPUs (AMD EPYC).", "Together these used 3.1 vCPU-minutes."]}}